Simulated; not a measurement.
{"formula": "La4Ni3Sb8", "space_group": "P-4m2", "property": "Mössbauer parameters", "of": {"nucleus": "121Sb"}, "method": {"name": "r²SCAN+rVV10", "program": "dft", "known_error": "In our tests its isomer shifts missed 16 measured ones by 0.5 mm/s on average, and its quadrupole couplings missed 83 measured ones of various elements, three of them Sb's, by 10% in the median."}, "notes": ["The parameters are for atoms at rest. Velocities are for the γ ray of 37.13 keV. The coupling is eQVzz, for the ground level's tabulated quadrupole moment Q of −543 mb (Stone, IAEA, INDC(NDS)-0833, 2021). A site's number counts its element's sites in the structure's order.", "The isomer shift is against InSb, from the density at the nucleus by a straight line that is fitted to the measured shifts of 16 sites. In our tests that line put InSb itself at +0.47 mm/s, and not at zero. How well it ranks similar crystals hasn't been tested.", "Spin–orbit coupling is left out, which can move the gradients at and beside Sb. In our tests it moved some heavy elements' by next to nothing, and Bi's in Bi₂Se₃ by over half."], "values": {"sites": {"Sb1": {"isomer_shift_mm_per_s": -1.02, "quadrupole_coupling_mm_per_s": 18.07, "Vzz_1e21_V_per_m2": -41.2, "asymmetry": 0.01, "Vzz_axis": "along c"}, "Sb2": {"isomer_shift_mm_per_s": -1.21, "quadrupole_coupling_mm_per_s": 18.46, "Vzz_1e21_V_per_m2": -42.1, "asymmetry": 0.02, "Vzz_axis": "along c"}, "Sb3": {"isomer_shift_mm_per_s": 0.94, "quadrupole_coupling_mm_per_s": -3.51, "Vzz_1e21_V_per_m2": 8.01, "asymmetry": 0.32, "Vzz_axis": "along c"}, "Sb4": {"isomer_shift_mm_per_s": 1.6, "quadrupole_coupling_mm_per_s": -1.72, "Vzz_1e21_V_per_m2": 3.92, "asymmetry": 0.07, "Vzz_axis": "along c"}}, "mean_isomer_shift_mm_per_s": 0.08}, "structure": {"cell": {"a": 4.397, "c": 19.94}, "sites": [["La", "2g", 0, 0.5, 0.1217], ["La", "2g", 0, 0.5, 0.617], ["Ni", "1a", 0, 0, 0], ["Ni", "1b", 0.5, 0.5, 0], ["Ni", "1c", 0.5, 0.5, 0.5], ["Sb", "2e", 0, 0, 0.2515], ["Sb", "2f", 0.5, 0.5, 0.2523], ["Sb", "2g", 0, 0.5, 0.4413], ["Sb", "2g", 0, 0.5, 0.9372]], "relaxed_in": "r²SCAN+rVV10", "starting_structure": "a calculated one from the Alexandria database"}, "ground_state": {"method": "r²SCAN+rVV10", "program": "dft", "energy_above_hull_meV_per_atom": 25, "magnetic_order": "none"}, "notes_on_the_results": {"notes": ["By Löwdin's projections, Sb1's valence shell holds 1.66 s and 3.40 p electrons, of which the p orbital along the axis of Vzz holds 1.40 electrons, and the two across it 1.00 each on average; Sb2's valence shell holds 1.67 s and 3.38 p electrons, of which the p orbital along the axis of Vzz holds 1.40 electrons, and the two across it 0.99 each on average; Sb3's valence shell holds 1.58 s and 3.68 p electrons, of which the p orbital along the axis of Vzz holds 1.19 electrons, and the two across it 1.24 each on average. These counts move charge from anions to cations, so they compare only between sites with like neighbours, and to about 0.03 electron. In our tests such counts followed large changes of a gradient, but not always those of about 10%. In a few test crystals an s electron was worth about −19 mm/s of shift, and a p electron +1."]}, "run_times": {"this_property": ["r²SCAN+rVV10 single point with electric field gradients, 2 runs (15 atoms): 33 s (256 k-points) and 95 s (484 k-points) on 16 vCPUs.", "r²SCAN+rVV10 single point (15 atoms, 256 k-points): 44 s on 16 vCPUs (AMD EPYC).", "Together these used 46 vCPU-minutes."]}}